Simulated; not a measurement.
{"formula": "RhTe2S6", "space_group": "C2/m", "property": "plasma frequency and Fermi velocity", "method": {"name": "r²SCAN+rVV10", "program": "The DFT code and BoltzTraP2 26.3.1", "known_error": "In our tests on 28 metals, its plasma frequencies missed the measured ones by 13% in the median and were mostly too high, most of all in the magnets Fe and FeSn, at 1.7 and 2.6 times the measured."}, "notes": ["BoltzTraP2 interpolated the bands from 820 irreducible k-points. The sums over the Fermi surface are at 300 K, without spin–orbit coupling. The plasma frequency is Drude's, unscreened. All electrons are taken to have one mean free path λ, which isn't calculated. Correlations that make electrons heavier are left out."], "structure": {"cell": {"a": 11.775, "b": 3.591, "c": 10.593, "beta": 114.55}, "sites": [["Rh", "2a", 0, 0, 0], ["Te", "4i", 0.34, 0, 0.6777], ["S", "4i", 0.0175, 0, 0.7866], ["S", "4i", 0.3313, 0, 0.3835], ["S", "4i", 0.3536, 0, 0.9186]], "relaxed_in": "r²SCAN+rVV10", "starting_structure": "a calculated one from the Alexandria database"}, "values": {"plasma_frequency_eV": 1.46, "rms_fermi_velocity_1e5_m_per_s": 3.42, "resistivity_times_mean_free_path_1e-16_ohm_m2": 81.0, "lowest_plasma_frequency_eV": 0.67, "highest_plasma_frequency_eV": 2.2, "resistivity_times_mean_free_path_along_best_axis_1e-16_ohm_m2": 37.0, "resistivity_times_mean_free_path_along_worst_axis_1e-16_ohm_m2": 310}, "ground_state": {"method": "r²SCAN+rVV10", "program": "dft", "energy_above_hull_meV_per_atom": 91, "magnetic_order": "none"}, "notes_on_the_results": {"notes": ["The plasma frequency is 2.20 eV along b, 1.06 at 16° from a and 0.67 at 16° from the normal to the ab plane, with a root mean square of 1.46. On their own k-mesh, these sums have 0.16 states per eV and atom at the Fermi level.", "The resistivity times λ is 37.0 × 10⁻¹⁶ Ω m² along b, 148 at 8° from [10−1] and 310 at 15° from [101], with a harmonic mean of 81.0."]}, "run_times": {"this_property": ["r²SCAN+rVV10 single point with band energies, 5 runs (9 atoms, 288 k-points): from 10 s (bands at 125 k-points) to 16 s (bands at 320 k-points) on 16 vCPUs (AMD EPYC), summing to 62 s.", "BoltzTraP2, band interpolation and Boltzmann transport, 3 runs (9 atoms, 2 bands): from 2 s (125 irreducible k-points) to 4 s (820 irreducible k-points) on 4 vCPUs (AMD EPYC), summing to 8 s.", "Together these used 17 vCPU-minutes."]}}